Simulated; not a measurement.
{"formula": "Y3Mg7Ru", "space_group": "P6_3/mmc", "property": "electric field gradients and quadrupole couplings", "method": {"name": "r²SCAN", "program": "dft", "known_error": "In our tests on 74 crystals, 83 quadrupole couplings of various elements lay typically 10% from the measured ones, and within 25% four times in five, though small ones can be far off."}, "notes": ["The gradients are for atoms at rest. Vzz is the tensor's principal value of largest size. A coupling is the size of eQVzz/h, for the isotope's tabulated quadrupole moment Q (Stone, IAEA, INDC(NDS)-0833, 2021). A site's number counts its element's sites in the structure's order."], "caution": "Some of these results are doubtful; see the notes after them.", "structure": {"cell": {"a": 10.2, "c": 6.056}, "sites": [["Y", "6h", 0.1294, 0.2588, 0.25], ["Mg", "2c", "1/3", "2/3", 0.25], ["Mg", "6g", 0.5, 0, 0], ["Mg", "6h", 0.7736, 0.5472, 0.25], ["Ru", "2a", 0, 0, 0]], "relaxed_in": "r²SCAN", "starting_structure": "a calculated one from the Materials Cloud three-dimensional crystals database, as copied in the data set Massive Atomic Diversity"}, "values": {"sites": {"Y": {"Vzz_1e21_V_per_m2": -3.01, "asymmetry": 0.6}, "Mg1": {"Vzz_1e21_V_per_m2": 0.35, "asymmetry": 0.0, "Vzz_axis": "along c", "isotope": "25Mg", "quadrupole_coupling_size_MHz": 1.69, "highest_NQR_line_MHz": 0.508}, "Mg2": {"Vzz_1e21_V_per_m2": 0.64, "asymmetry": 0.22, "Vzz_axis": "towards a neighbouring Mg", "isotope": "25Mg", "quadrupole_coupling_size_MHz": 3.09, "highest_NQR_line_MHz": 0.916}, "Mg3": {"Vzz_1e21_V_per_m2": -0.94, "asymmetry": 0.72, "Vzz_axis": "at right angles to c", "isotope": "25Mg", "quadrupole_coupling_size_MHz": 4.54, "highest_NQR_line_MHz": 1.26}, "Ru": {"Vzz_1e21_V_per_m2": -13.1, "asymmetry": 0.0, "isotope": "101Ru", "quadrupole_coupling_size_MHz": 146, "highest_NQR_line_MHz": 43.8}}}, "ground_state": {"method": "r²SCAN", "program": "dft", "energy_above_hull_meV_per_atom": 0, "magnetic_order": "none"}, "notes_on_the_results": {"notes": ["At Mg2, a coarser mesh of k-points changes the gradient by 6%.", "At Y and Ru, a coarser mesh of k-points may change the gradient by up to a quarter, or by 0.04 × 10²¹ V/m² where it is small."]}, "run_times": {"this_property": ["r²SCAN single point with electric field gradients, 2 runs (22 atoms): 10 s (200 k-points) and 17 s (539 k-points) on 16 vCPUs (AMD EPYC)."]}}